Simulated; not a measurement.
{"formula": "Cu3Ag4", "space_group": "I4mm", "property": "plasma frequency and Fermi velocity", "method": {"name": "r²SCAN", "program": "The DFT code and BoltzTraP2 26.3.1", "known_error": "In our tests on 28 metals, its plasma frequencies missed the measured ones by 13% in the median and were mostly too high, most of all in the magnets Fe and FeSn, at 1.7 and 2.6 times the measured."}, "notes": ["BoltzTraP2 interpolated the bands from 8806 irreducible k-points. The sums over the Fermi surface are at 300 K, without spin–orbit coupling. The plasma frequency is Drude's, unscreened. All electrons are taken to have one mean free path λ, which isn't calculated. Correlations that make electrons heavier are left out."], "caution": "The crystal's structure or ground state is in some doubt; see the notes after the results.", "structure": {"cell": {"a": 2.84, "c": 25.681}, "sites": [["Cu", "2a", 0, 0, 0], ["Cu", "2a", 0, 0, 0.1399], ["Cu", "2a", 0, 0, 0.4446], ["Ag", "2a", 0, 0, 0.2921], ["Ag", "2a", 0, 0, 0.5701], ["Ag", "2a", 0, 0, 0.7095], ["Ag", "2a", 0, 0, 0.8745]], "relaxed_in": "r²SCAN", "starting_structure": "a calculated one from the Open Quantum Materials Database"}, "values": {"plasma_frequency_eV": 8.44, "rms_fermi_velocity_1e5_m_per_s": 12.2, "resistivity_times_mean_free_path_1e-16_ohm_m2": 8.59, "lowest_plasma_frequency_eV": 8.15, "highest_plasma_frequency_eV": 8.58, "resistivity_times_mean_free_path_along_best_axis_1e-16_ohm_m2": 8.11, "resistivity_times_mean_free_path_along_worst_axis_1e-16_ohm_m2": 9.72}, "ground_state": {"method": "r²SCAN", "program": "dft", "energy_above_hull_meV_per_atom": 82, "magnetic_order": "none"}, "notes_on_the_results": {"notes": ["The plasma frequency is 8.58 eV in the ab plane and 8.15 along c, with a root mean square of 8.44. On their own k-mesh, these sums have 0.27 states per eV and atom at the Fermi level.", "The resistivity times λ is 8.11 × 10⁻¹⁶ Ω m² in the ab plane and 9.72 along c, with a harmonic mean of 8.59.", "The remaining notes are on the crystal's structure and ground state.", "Another structure of this formula, one from OQMD in space group I4/mmm, lies 28 meV per atom below the crystal."]}, "run_times": {"this_property": ["r²SCAN single point with band energies, 2 runs (7 atoms, 400 k-points): 32 s (bands at 92 k-points) and 46 s (bands at 198 k-points) on 4 vCPUs (Intel Xeon).", "r²SCAN single point with band energies, 20 runs (7 atoms, 400 k-points): from 7 s (bands at 320 k-points) to 51 s (bands at 997 k-points) on 16 vCPUs, summing to 8.1 min.", "BoltzTraP2, band interpolation and Boltzmann transport, 5 runs (7 atoms, 7 bands): from 11 s (92 irreducible k-points) to 71 s (2,990 irreducible k-points) on 4 vCPUs (AMD EPYC), summing to 2.0 min.", "BoltzTraP2, band interpolation and Boltzmann transport (7 atoms, 7 bands, 8,806 irreducible k-points): 5.8 min on 32 vCPUs (Intel Xeon).", "Together these used 5.5 vCPU-hours."]}}